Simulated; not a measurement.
{"formula": "TaRhPd2", "space_group": "P4/mmm", "property": "orbital make-up of the electronic states", "method": {"name": "r²SCAN, with Löwdin's projections of the states", "program": "our DFT code", "known_error": "In our tests on 61 crystals, our DFT code and VASP agreed within 0.05 eV on a centre and 1 point on a share nine times in ten, but another choice of orbitals often changes a share by 10 to 60% of itself, and typically moves a centre by 0.1 eV, or by 0.3 for an early metal's d and 0.7 for a metal's p."}, "notes": ["Our DFT code projects the states on free atoms' orbitals, made orthogonal by Löwdin's method, and our own script averages over energy, so counts and shares are approximate.", "A shell's centre is the mean energy of the middle 80% of its filled states, over all its element's atoms, and its marks are the means around their 10% and 90% points. Its count includes its share of the bonds, so a formally empty shell has one too.", "Energies are from the Fermi level, and states are counted down to −12 eV, or −17 for Ta 5d. A shell may have gaps between its marks, so its centre is a mean and needn't be a level. Weight in a distant band can pull a mark far out, and the centre too.", "Densities of states are of both spins, and are converged to about 5%, except beside narrow peaks and in dips. Those at the Fermi level are averaged over about 0.1 eV, so beside a steep edge they take in its tail.", "The rest of the states lies in shells that aren't named, such as most elements' outer s, or in no orbital, as between the atoms. Most metals' empty p shells aren't projected on, so their neighbours' counts and shares take in part of that weight.", "These states are calculated without spin–orbit coupling, which would split Ta 5d."], "structure": {"cell": {"a": 3.836, "c": 4.057}, "sites": [["Ta", "1a", 0, 0, 0], ["Rh", "1c", 0.5, 0.5, 0], ["Pd", "2e", 0, 0.5, 0.5]], "relaxed_in": "r²SCAN", "starting_structure": "a calculated one from the Alexandria database"}, "values": {"filled_shells": {"Ta 5d": {"electrons_per_atom": 3.7, "centre_eV": -4.01, "lower_mark_eV": -6.2, "upper_mark_eV": -1.6}, "Rh 4d": {"electrons_per_atom": 8.3, "centre_eV": -3.33, "lower_mark_eV": -5.8, "upper_mark_eV": -1.4}, "Pd 4d": {"electrons_per_atom": 9.2, "centre_eV": -4.15, "lower_mark_eV": -6.0, "upper_mark_eV": -1.9}}, "states_at_the_fermi_level_per_eV_per_atom": 0.14, "mean_states_per_eV_per_atom_in_ranges_from_the_fermi_level": {"−1.5 to 0 eV": 0.45, "−0.3 to 0 eV": 0.092, "0 to 0.3 eV": 0.45, "0 to 1.5 eV": 1.17}, "shares_at_the_fermi_level_percent": {"Ta 5d": 54, "Pd 4d": 17, "Rh 4d": 13, "the rest": 16}, "states_at_the_fermi_level_per_eV_per_atom_of_its_element": {"Ta 5d": 0.31, "Rh 4d": 0.075, "Pd 4d": 0.049}}, "ground_state": {"method": "r²SCAN", "program": "our DFT code", "energy_above_hull_meV_per_atom": 27, "magnetic_order": "none"}, "notes_on_the_results": {"notes": ["Within 1.5 eV of the Fermi level the density of states, per eV and atom and averaged over about 0.1 eV, is highest (1.64) at +1.30 eV. Within 1.5 eV of the Fermi level it is lowest (0.076) at −0.25 eV."]}, "run_times": {"this_property": ["Our DFT code, r²SCAN single point with density of states (4 atoms, 9×9×9 k-mesh, 4,624-point k-mesh for the density of states): 20 s on 4 vCPUs (AMD EPYC)."]}}